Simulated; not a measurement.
{"formula": "La4AsSe3", "space_group": "Cmmm", "property": "orbital make-up of the electronic states", "method": {"name": "r²SCAN+rVV10, with Löwdin's projections of the states", "program": "our DFT code", "known_error": "In our tests on 61 crystals, our DFT code and VASP agreed within 0.05 eV on a centre and 1 point on a share nine times in ten, but another choice of orbitals often changes a share by 10 to 60% of itself, and typically moves a centre by 0.1 eV, or by 0.3 for an early metal's d and 0.7 for a metal's p."}, "notes": ["Our DFT code projects the states on free atoms' orbitals, made orthogonal by Löwdin's method, and our own script averages over energy, so counts and shares are approximate.", "A shell's centre is the mean energy of the middle 80% of its filled states, over all its element's atoms, and its marks are the means around their 10% and 90% points. Its count includes its share of the bonds, so a formally empty shell has one too.", "Energies are from the Fermi level, and states are counted down to −12 eV, or −17 for La 5d, As 4s, As 4p and Se 4p. A shell may have gaps between its marks, so its centre is a mean and needn't be a level. Weight in a distant band can pull a mark far out, and the centre too.", "Densities of states are of both spins, and are converged to about 5%, except beside narrow peaks and in dips. Those at the Fermi level are averaged over about 0.1 eV, so beside a steep edge they take in its tail.", "The rest of the states lies in shells that aren't named, such as most elements' outer s, or in no orbital, as between the atoms. Most metals' empty p shells aren't projected on, so their neighbours' counts and shares take in part of that weight.", "The d shell of La is wide enough to take in part of the neighbours' states, so its weight in the filled states and at the Fermi level can be too high.", "The f shell of La is empty in the free atom, so its count is mixed in from other states, and its weight in the filled states and at the Fermi level depends much on the projection.", "These states are calculated without spin–orbit coupling, which would split Se 4p."], "values": {"filled_shells": {"La 5d": {"electrons_per_atom": 2.1, "centre_eV": null, "lower_mark_eV": null, "upper_mark_eV": -0.4}, "La 4f": {"electrons_per_atom": 0.2, "centre_eV": -2.35, "lower_mark_eV": -4.6, "upper_mark_eV": -0.2}, "As 4s": {"electrons_per_atom": 1.4, "centre_eV": -10.73, "lower_mark_eV": -10.8, "upper_mark_eV": -10.7}, "As 4p": {"electrons_per_atom": 3.7, "centre_eV": -2.77, "lower_mark_eV": -3.5, "upper_mark_eV": -2.5}, "Se 4p": {"electrons_per_atom": 4.5, "centre_eV": -4.39, "lower_mark_eV": -5.2, "upper_mark_eV": -3.6}}, "states_at_the_fermi_level_per_eV_per_atom": 0.49, "mean_states_per_eV_per_atom_in_ranges_from_the_fermi_level": {"−1.5 to 0 eV": 0.25, "−0.3 to 0 eV": 0.39, "0 to 0.3 eV": 0.59, "0 to 1.5 eV": 1.13}, "shares_at_the_fermi_level_percent": {"La 5d": 72, "La 4f": 16, "Se 4p": 5, "As 4p": 2, "the rest": 5}, "states_at_the_fermi_level_per_eV_per_atom_of_its_element": {"La 5d": 0.71, "La 4f": 0.16, "As 4s": 0.002, "As 4p": 0.073, "Se 4p": 0.061}}, "structure": {"cell": {"a": 8.634, "b": 12.224, "c": 4.314}, "sites": [["La", "4g", 0.2561, 0, 0], ["La", "4j", 0, 0.2536, 0.5], ["As", "2c", 0.5, 0, 0.5], ["Se", "2d", 0, 0, 0.5], ["Se", "4e", 0.25, 0.25, 0]], "relaxed_in": "r²SCAN+rVV10", "starting_structure": "a calculated one from the Alexandria database"}, "ground_state": {"method": "r²SCAN+rVV10", "program": "our DFT code", "energy_above_hull_meV_per_atom": 0, "magnetic_order": "none"}, "notes_on_the_results": {"notes": ["Part of La 5d lies far down, among the s bands, which pull its lower mark down to −9.0 eV, and can pull its centre too, which comes out at −3.22 eV, so neither is given as a value.", "Within 1.5 eV of the Fermi level the density of states, per eV and atom and averaged over about 0.1 eV, is highest (5.03) at the upper end of that range. Within 1.5 eV of the Fermi level it is lowest (0.039) at the lower end of that range.", "The remaining notes are on the crystal's structure and ground state.", "An estimate puts this formula's other structure higher. It rests on a stored DFT result in our DFT code's r²SCAN, shifted by a fit to the scale of our DFT code's r²SCAN+rVV10. Only the shift depends on a structure that a learned potential relaxed."]}, "run_times": {"this_property": ["Our DFT code, r²SCAN+rVV10 single point with density of states (8 atoms, 200 k-points, 1,500-point k-mesh for the density of states): 33 s on 16 vCPUs (AMD EPYC)."]}}